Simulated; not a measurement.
{"formula": "Na2SrIrO4", "space_group": "I-4m2", "property": "magnetic ground state among collinear orders", "method": {"name": "r²SCAN", "program": "dft", "known_error": "On insulators without a U in our tests, it told rightly whether a magnet has a net moment or is an antiferromagnet in 124 of 135, missed measured ordered moments by 0.4 μB on average, and gave an order to 9 of 22 that really have none. Its competing phases and elements may have used any of our builds. Put on one zero, their energies agreed within 0.13 meV per atom in nine of ten, but about one magnetic run in fifty ended in another state."}, "notes": ["The moments are spins alone, and a site's is that within a sphere whose radius is about 0.4 of its atom's shortest bond. That holds only a third to three quarters of a 4d or 5d ion's spin.", "The values with spin–orbit coupling rest on a further run, with no atom moved and the spins started along c. All the others leave it out.", "With spin–orbit coupling a gap in r²SCAN is usually too narrow, so it needn't be nearer the real one than the gap without.", "The magnetic orders were compared without spin–orbit coupling, which is strong on Ir, and can change which is lowest."], "caution": "Some of these results are doubtful; see the notes after them.", "values": {"magnetic_order": "antiferromagnetic", "kind_of_order_is_decided_in_this_method": true, "net_moment_μB_per_formula_unit": 0.0, "site_moments_μB": {"Ir": [1.15, -1.15], "O": [0.27, -0.27]}, "with_spin_orbit": {"sizes_of_spin_moments_μB": {"Ir": 1.1, "O": 0.26}}, "without_it_on_the_same_k_points": {"sizes_of_spin_moments_μB": {"Ir": 1.15, "O": 0.27}}, "list_of_orders": [{"order": "the ground state's order (spins opposed in half of the Ir–Ir pairs at 5.29 Å, all at 5.87 Å and none at 6.54 Å)", "energy_meV_per_magnetic_atom": -10.3}, {"order": "spins opposed in half of the Ir–Ir pairs at 5.29 Å, all at 5.87 Å and all at 6.54 Å", "energy_meV_per_magnetic_atom": -10.3}, {"order": "spins opposed in half of the Ir–Ir pairs at 5.29 Å, half at 5.87 Å and all at 6.54 Å", "energy_meV_per_magnetic_atom": -3.0}, {"order": "parallel spins", "energy_meV_per_magnetic_atom": 0}, {"order": "spins opposed in all of the Ir–Ir pairs at 5.29 Å, none at 5.87 Å and none at 6.54 Å", "energy_meV_per_magnetic_atom": 9.2}]}, "structure": {"cell": {"a": 5.866, "c": 6.552}, "sites": [["Na", "2a", 0, 0, 0], ["Na", "2c", 0, 0.5, 0.25], ["Sr", "2b", 0, 0, 0.5], ["Ir", "2d", 0, 0.5, 0.75], ["O", "8h", 0.2711, 0.7711, 0.25]], "relaxed_in": "r²SCAN", "starting_structure": "a calculated one from the Alexandria database"}, "ground_state": {"method": "r²SCAN", "program": "dft", "energy_above_hull_meV_per_atom": 45}, "notes_on_the_results": {"notes": ["By their coarse meshes of k-points, the list's energies can be several meV off.", "Spins are opposed in half of the Ir–Ir pairs at 5.29 Å and in all at 5.87 Å. The spins form alternating (110) layers, 4.1 Å apart.", "This is the lowest state found from seven collinear starts. The list's distances and energies, per Ir, are from rougher runs with fewer k-points, on the structure relaxed from parallel spins. With the two compared states relaxed and with the full k-points, this state lies 10.4 meV per Ir below parallel spins. The list leaves out further states, from +4.5 up.", "Without a U, the gap in r²SCAN of a compound with moments on an open d shell can be several times too narrow."]}}